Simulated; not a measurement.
{"material": "amorphous Si₅₆Ge₂₅Zn₁₂Ti₇ oxide", "family": "silicate glasses and oxynitrides", "design": {"base": "Si", "second": "Ge", "second_percent": 25, "third": "Ti", "third_percent": 7, "fourth": "Zn", "fourth_percent": 12, "nitrogen": 0}, "nominal_atomic_percent": {"Ge": 8.68, "O": 65.28, "Si": 19.44, "Ti": 2.43, "Zn": 4.17}, "method": "One cell of this glass, which learned potentials quenched from the melt and DFT then relaxed. One cell's values scatter about the glass's. Springs kept the hot anions from pairing. So fast a quench leaves more disorder than a real glass has, and the composition may really crystallise or unmix. VASP then calculated the cells in r²SCAN+rVV10 at one k-point, without spin. A cell counts as relaxed if no force is over 0.15 eV/Å. A learned potential proposes how the ions follow a strain or a field, and directions in which it slides are pinned. That can leave one cell's modulus a fifth too high. The moduli are Voigt's averages, an upper bound. Neighbours are counted within 1.32 times the cation's usual distance to its three nearest anions, and their means are over the cations. The mean bond length averages each kind of bond's median. The formation energy is from the elements' crystals and molecules, whose runs had their own cutoff and k-meshes, with no correction. The electrons' responses are plain r²SCAN's. The spectrum is of independent electrons on a finer mesh, with the empty bands raised by HSE06's shift. Tauc's line is fitted where α is 30,000 to 100,000 per cm, and no gap is given where it ends well below the cells' lowest transitions. The index is at 633 nm, from ε∞ in a finite field, with that spectrum's dispersion.", "check_against_measurements": {"summary": "Against measurements on dense films and bulk glasses of oxides and oxynitrides, this method's mean error, and its root-mean-square error in a change, were: density 1% low and 5% (45 cases); Young's modulus 18% low and 21% (29 cases); index 1% high and 3% (34 cases); dielectric constant κ 3% low and 37% (76 cases); Tauc gap 13% low and 23% (31 cases, and 1 with no value). Over amorphous materials of all sorts, they were 1% high and 2% for 50 bond lengths, and 1% high and 13% for 53 coordination numbers. No formation energy or thermal conductivity was compared.", "properties": {"density": {"bar": "met", "least_change_taken_as_resolved": "12%"}, "Young's modulus": {"bar": "missed, with an error in a change of 21% (23% among films), against a bar of 11% and 64% for predicting no change", "least_change_taken_as_resolved": "26%"}, "refractive index": {"bar": "missed, with an error in a change of 4.1% among films, against a bar of 3.5% and 19% for predicting no change", "least_change_taken_as_resolved": "7%"}, "dielectric constant κ": {"bar": "missed, with an error in a change of 37% (45% among films), against a bar of 15% and 90% for predicting no change", "least_change_taken_as_resolved": "45%"}, "Tauc gap": {"bar": "missed, with an error in a change of 23%, against a bar of 9% and 39% for predicting no change", "least_change_taken_as_resolved": "26%"}, "mean bond length": {"bar": "missed, with an error in a change of 2.7% among films, against a bar of 2% and 22% for predicting no change", "least_change_taken_as_resolved": "4%"}, "mean coordination number": {"bar": "missed, with an error in a change of 13% (15% among films), against a bar of 10% and 69% for predicting no change", "least_change_taken_as_resolved": "17%"}}}, "atoms_in_the_cell": {"Ge": 8, "O": 64, "Si": 19, "Ti": 3, "Zn": 4}, "density_g_per_cm3": 2.756, "youngs_modulus_gpa": 40.067, "mean_coordination": 4.0, "mean_bond_length_angstrom": 1.71, "formation_energy_ev_per_atom": -2.534, "static_dielectric_constant": 5.451, "refractive_index": 1.556, "tauc_gap_ev": 4.981, "bulk_modulus_gpa": 25.624, "shear_modulus_gpa": 16.164, "electronic_dielectric_constant": 2.378, "hse06_gap_between_levels_at_gamma_ev": 4.89, "failures": [], "structure_from_the_learned_potential": {"cubic_cell_side_angstrom": 11.668, "positions_angstrom": {"Ge": [[7.801, 0.138, 9.723], [2.37, 9.576, 2.692], [9.405, 8.043, 11.385], [0.315, 6.491, 11.1], [4.426, 8.196, 0.924], [7.06, 3.225, 10.107], [2.214, 6.558, 1.789], [0.454, 11.329, 7.739]], "O": [[10.627, 10.395, 3.983], [3.788, 9.663, 1.692], [5.552, 2.749, 2.64], [10.427, 6.814, 6.11], [2.776, 3.684, 11.231], [6.863, 5.317, 3.521], [8.869, 6.134, 1.973], [0.751, 8.092, 10.504], [0.818, 0.727, 4.773], [3.273, 7.009, 0.418], [7.962, 10.92, 3.935], [10.207, 6.514, 11.064], [8.557, 11.038, 8.372], [1.513, 8.126, 2.207], [8.513, 6.893, 7.952], [3.216, 5.672, 2.883], [10.84, 0.757, 7.24], [0.571, 10.193, 6.432], [0.8, 5.874, 1.003], [4.598, 4.792, 7.056], [2.186, 9.464, 4.426], [3.76, 2.321, 7.441], [4.552, 1.748, 0.404], [10.936, 8.084, 8.3], [0.39, 10.403, 9.2], [3.526, 5.356, 9.352], [8.653, 3.589, 2.241], [7.719, 8.118, 10.968], [10.654, 7.295, 3.547], [0.947, 5.333, 9.992], [5.611, 9.946, 4.125], [5.251, 8.815, 11.222], [8.14, 8.113, 3.51], [1.838, 0.696, 7.833], [6.441, 7.006, 6.248], [3.566, 1.268, 3.489], [5.586, 7.523, 2.055], [11.551, 3.215, 5.736], [4.71, 3.113, 5.069], [8.725, 0.305, 11.207], [1.451, 11.112, 2.664], [1.348, 3.007, 3.52], [5.751, 3.96, 9.276], [9.333, 5.187, 4.366], [2.075, 1.638, 1.055], [5.976, 0.892, 4.57], [6.604, 3.273, 0.197], [3.039, 1.383, 10.043], [1.84, 3.292, 8.804], [7.061, 1.65, 9.329], [10.084, 9.33, 10.443], [6.886, 0.915, 1.375], [8.624, 3.921, 10.31], [0.416, 5.371, 4.526], [9.71, 1.165, 4.412], [9.352, 11.661, 1.988], [6.976, 10.847, 6.312], [9.079, 9.106, 6.685], [7.314, 10.089, 0.966], [6.881, 8.898, 8.079], [2.388, 4.019, 5.789], [5.886, 6.501, 8.711], [9.712, 8.53, 1.368], [6.598, 10.637, 10.186]], "Si": [[8.389, 4.945, 3.025], [6.736, 9.399, 11.196], [4.951, 5.187, 8.591], [3.836, 3.55, 6.356], [2.283, 4.445, 9.865], [11.408, 8.975, 9.569], [9.445, 11.44, 3.605], [1.075, 3.915, 4.85], [4.964, 1.977, 3.965], [5.898, 2.171, 1.164], [8.094, 11.59, 0.994], [10.664, 6.125, 4.673], [6.916, 7.297, 7.733], [6.554, 11.053, 4.758], [3.074, 2.099, 11.52], [9.37, 7.568, 2.608], [2.63, 1.892, 8.541], [9.747, 7.716, 7.264], [7.85, 9.978, 7.343]], "Ti": [[11.039, 1.519, 5.598], [0.685, 10.514, 4.657], [1.9, 1.344, 2.862]], "Zn": [[5.092, 5.748, 2.871], [7.255, 6.895, 4.679], [6.582, 9.074, 2.798], [8.785, 3.939, 0.461]]}}, "structure_relaxed_by_dft": {"cubic_cell_side_angstrom": 11.529, "positions_angstrom": {"Ge": [[7.701, 0.124, 9.566], [2.467, 9.435, 2.876], [9.176, 7.905, 11.264], [0.287, 6.409, 11.114], [4.275, 8.017, 0.89], [6.946, 3.258, 9.957], [2.179, 6.334, 1.935], [0.359, 11.263, 7.737]], "O": [[10.481, 10.242, 3.955], [3.75, 9.513, 1.703], [5.516, 2.798, 2.587], [10.366, 6.646, 6.033], [2.771, 3.635, 11.139], [6.883, 5.122, 3.352], [8.753, 6.218, 1.867], [0.644, 8.041, 10.566], [0.741, 0.751, 4.805], [3.065, 6.852, 0.448], [7.814, 10.766, 3.816], [10.011, 6.333, 11.03], [8.49, 10.892, 8.228], [1.687, 7.879, 2.611], [8.548, 6.789, 7.988], [3.233, 5.287, 2.814], [10.645, 0.877, 7.251], [0.403, 10.098, 6.45], [0.655, 5.815, 1.192], [4.446, 4.824, 7.001], [2.268, 9.504, 4.613], [3.744, 2.279, 7.285], [4.542, 1.688, 0.408], [10.977, 7.948, 8.185], [0.325, 10.334, 9.206], [3.442, 5.427, 9.316], [8.813, 3.688, 1.832], [7.483, 7.932, 10.884], [10.535, 7.33, 3.508], [0.882, 5.242, 10.0], [5.42, 9.866, 4.04], [5.05, 8.701, 11.043], [7.983, 8.042, 3.51], [1.779, 0.718, 7.722], [6.549, 6.71, 6.22], [3.53, 1.301, 3.461], [5.451, 7.308, 1.992], [11.331, 3.289, 5.594], [4.722, 3.193, 4.985], [8.652, 0.223, 11.031], [1.451, 10.921, 2.711], [1.259, 2.939, 3.39], [5.504, 3.833, 9.188], [9.316, 5.121, 4.167], [2.045, 1.528, 1.001], [5.927, 0.93, 4.529], [6.535, 3.323, 0.171], [3.046, 1.353, 9.895], [1.868, 3.305, 8.688], [7.007, 1.661, 9.214], [9.794, 9.108, 10.184], [6.874, 0.952, 1.367], [8.42, 4.132, 9.922], [0.513, 5.373, 4.317], [9.523, 1.151, 4.379], [9.288, 11.484, 1.94], [6.895, 10.655, 6.2], [9.047, 8.941, 6.589], [7.148, 9.965, 0.934], [6.841, 8.726, 7.968], [2.337, 3.934, 5.665], [5.893, 6.374, 8.692], [9.588, 8.554, 1.319], [6.465, 10.496, 10.003]], "Si": [[8.412, 4.882, 2.793], [6.546, 9.273, 11.039], [4.844, 5.157, 8.538], [3.792, 3.553, 6.257], [2.262, 4.428, 9.801], [11.245, 8.867, 9.494], [9.311, 11.288, 3.557], [1.049, 3.877, 4.703], [4.93, 2.019, 3.91], [5.887, 2.193, 1.12], [8.017, 11.426, 0.962], [10.605, 6.085, 4.544], [6.946, 7.116, 7.699], [6.43, 10.92, 4.671], [3.074, 2.042, 11.376], [9.242, 7.617, 2.59], [2.629, 1.886, 8.41], [9.742, 7.576, 7.199], [7.797, 9.806, 7.22]], "Ti": [[10.824, 1.58, 5.575], [0.65, 10.41, 4.697], [1.87, 1.286, 2.8]], "Zn": [[5.102, 5.426, 2.72], [7.252, 6.618, 4.595], [6.38, 8.895, 2.761], [8.968, 4.457, 0.125]]}}, "run_times": ["melt and quench on the learned potential PET-MAD-S 1.6 (with VASP's single points, to correct its pressure), 6 runs (98 to 103 atoms): 4,497 to 7,396 s each on 4 vCPUs (Intel Xeon).", "r²SCAN+rVV10 relaxation in VASP, 6 runs (98 to 103 atoms): 1,281 to 2,571 s each on 16 vCPUs (AMD EPYC, Intel Xeon).", "r²SCAN response to a field in VASP, 4 runs (98 to 101 atoms): 1,196 to 2,347 s each on 16 vCPUs (AMD EPYC, Intel Xeon).", "r²SCAN+rVV10 force constants in VASP, 4 runs (98 to 101 atoms): 1,050 to 1,692 s each on 16 vCPUs (AMD EPYC, Intel Xeon).", "r²SCAN+rVV10 elastic constants in VASP, 5 runs (98 to 101 atoms): 2,174 to 3,590 s each on 16 vCPUs (AMD EPYC, Intel Xeon).", "HSE06 levels in VASP, 4 runs (98 to 101 atoms): 253 to 291 s each on 16 vCPUs (AMD EPYC).", "r²SCAN optical spectrum in VASP, 4 runs (98 to 101 atoms): 477 to 648 s each on 16 vCPUs (AMD EPYC, Intel Xeon).", "r²SCAN response to a field in VASP (again, by damped steps, as the Born charges had missed their sum rule) (98 atoms): 3,141 s on 16 vCPUs (AMD EPYC).", "r²SCAN+rVV10 elastic constants in VASP, with no result: 3,563 s on 16 vCPUs (AMD EPYC)."]}